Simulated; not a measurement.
{"material": "amorphous Zr₉₅Lu₅ oxide", "family": "amorphous high-κ oxides", "design": {"base": "Zr", "second": "Lu", "second_percent": 5, "third": null, "third_percent": 0, "fourth": null, "fourth_percent": 0, "nitrogen": 0}, "nominal_atomic_percent": {"Lu": 1.68, "O": 66.39, "Zr": 31.93}, "method": "One cell of this glass, which learned potentials quenched from the melt and DFT then relaxed. One cell's values scatter about the glass's. Springs kept the hot anions from pairing. So fast a quench leaves more disorder than a real glass has, and the composition may really crystallise or unmix. VASP then calculated the cells in r²SCAN+rVV10 at one k-point, without spin. A cell counts as relaxed if no force is over 0.15 eV/Å. A learned potential proposes how the ions follow a strain or a field, and directions in which it slides are pinned. That can leave one cell's modulus a fifth too high. The moduli are Voigt's averages, an upper bound. Neighbours are counted within 1.32 times the cation's usual distance to its three nearest anions, and their means are over the cations. The mean bond length averages each kind of bond's median. The formation energy is from the elements' crystals and molecules, whose runs had their own cutoff and k-meshes, with no correction. The electrons' responses are plain r²SCAN's. The spectrum is of independent electrons on a finer mesh, with the empty bands raised by HSE06's shift. Tauc's line is fitted where α is 30,000 to 200,000 per cm, and no gap is given where it ends well below the cells' lowest transitions. The index is at 633 nm, from ε∞ in a finite field, with that spectrum's dispersion.", "check_against_measurements": {"summary": "Against measurements on dense films and bulk glasses of oxides and oxynitrides, this method's mean error, and its root-mean-square error in a change, were: density 1% low and 5% (45 cases); Young's modulus 18% low and 21% (29 cases); index 1% high and 3% (34 cases); dielectric constant κ 3% low and 37% (76 cases); Tauc gap 13% low and 23% (31 cases, and 1 with no value). Over amorphous materials of all sorts, they were 1% high and 2% for 50 bond lengths, and 1% high and 13% for 53 coordination numbers. No formation energy or thermal conductivity was compared.", "properties": {"density": {"bar": "met", "least_change_taken_as_resolved": "12%"}, "Young's modulus": {"bar": "missed, with an error in a change of 21% (23% among films), against a bar of 11% and 64% for predicting no change", "least_change_taken_as_resolved": "26%"}, "refractive index": {"bar": "missed, with an error in a change of 4.1% among films, against a bar of 3.5% and 19% for predicting no change", "least_change_taken_as_resolved": "7%"}, "dielectric constant κ": {"bar": "missed, with an error in a change of 37% (45% among films), against a bar of 15% and 90% for predicting no change", "least_change_taken_as_resolved": "57%"}, "Tauc gap": {"bar": "missed, with an error in a change of 23%, against a bar of 9% and 39% for predicting no change", "least_change_taken_as_resolved": "26%"}, "mean bond length": {"bar": "missed, with an error in a change of 2.7% among films, against a bar of 2% and 22% for predicting no change", "least_change_taken_as_resolved": "4%"}, "mean coordination number": {"bar": "missed, with an error in a change of 13% (15% among films), against a bar of 10% and 69% for predicting no change", "least_change_taken_as_resolved": "17%"}}}, "known_limit": "In the comparison with measurements, five of nine films with much La or Zr had a calculated κ of 1.6 to 1.8 times the measured one, though two of LaLuO₃ had a third too little. So a rise in κ that comes from adding either may not be real.", "atoms_in_the_cell": {"Lu": 2, "O": 67, "Zr": 32}, "density_g_per_cm3": 5.585, "youngs_modulus_gpa": 123.609, "mean_coordination": 6.382, "mean_bond_length_angstrom": 2.133, "formation_energy_ev_per_atom": -3.646, "bulk_modulus_gpa": 112.092, "shear_modulus_gpa": 46.957, "failures": [], "structure_from_the_learned_potential": {"cubic_cell_side_angstrom": 10.879, "positions_angstrom": {"Lu": [[8.176, 4.208, 7.756], [4.931, 10.345, 6.354]], "O": [[7.289, 6.556, 6.491], [6.177, 9.351, 1.533], [4.215, 6.918, 3.781], [7.486, 7.657, 9.499], [0.674, 7.229, 2.033], [0.892, 2.33, 9.288], [4.963, 3.094, 1.304], [9.756, 4.655, 6.325], [5.709, 9.338, 8.144], [10.296, 7.251, 7.747], [7.589, 4.009, 0.569], [1.42, 8.144, 10.445], [3.428, 3.388, 7.524], [2.963, 2.48, 3.305], [4.96, 4.261, 4.883], [8.548, 1.222, 4.893], [5.088, 0.954, 2.853], [1.583, 10.775, 10.646], [1.203, 2.991, 1.229], [9.752, 4.793, 9.301], [3.513, 8.1, 0.949], [2.586, 9.878, 8.303], [8.109, 10.796, 8.798], [8.348, 9.132, 6.819], [9.865, 7.299, 10.207], [9.944, 4.981, 0.973], [4.504, 10.39, 10.193], [6.484, 1.406, 0.015], [3.464, 1.952, 10.597], [6.63, 0.685, 6.803], [9.991, 6.957, 4.678], [8.621, 4.915, 3.648], [1.642, 4.927, 10.273], [4.723, 7.839, 6.309], [1.086, 0.707, 3.639], [10.314, 10.57, 5.687], [2.294, 7.07, 8.334], [3.251, 10.422, 1.981], [7.172, 3.493, 6.049], [8.373, 7.099, 1.557], [4.538, 6.996, 9.365], [0.665, 4.891, 3.339], [8.285, 0.33, 2.135], [0.148, 2.814, 5.184], [4.258, 4.505, 10.005], [5.047, 5.472, 7.222], [9.007, 9.619, 10.772], [1.53, 1.238, 7.164], [4.585, 9.645, 4.276], [6.962, 5.213, 9.285], [10.605, 10.207, 8.58], [10.728, 10.186, 1.688], [1.144, 8.279, 6.115], [8.885, 9.234, 3.636], [2.142, 6.222, 5.145], [4.422, 0.999, 7.918], [9.801, 2.339, 2.888], [6.415, 2.662, 8.535], [9.425, 2.263, 7.519], [9.591, 1.931, 0.101], [2.733, 10.259, 5.666], [3.319, 5.005, 2.114], [1.194, 4.909, 7.598], [2.346, 8.491, 3.344], [6.714, 7.51, 4.095], [4.55, 1.55, 5.223], [7.096, 2.87, 3.261]], "Zr": [[0.436, 2.983, 7.194], [6.041, 7.277, 8.122], [6.028, 3.557, 10.295], [3.182, 0.442, 3.879], [5.583, 6.171, 5.233], [2.178, 6.27, 3.068], [9.852, 6.074, 2.668], [0.996, 10.125, 6.888], [5.177, 2.775, 6.712], [4.668, 0.795, 0.904], [2.609, 0.966, 9.0], [8.648, 0.441, 6.814], [3.367, 5.252, 8.32], [8.141, 9.191, 1.677], [1.557, 9.089, 1.428], [10.486, 0.141, 10.574], [9.056, 8.734, 8.833], [2.99, 8.185, 5.259], [6.183, 0.352, 8.971], [3.315, 8.539, 9.712], [0.318, 6.271, 6.19], [8.103, 2.238, 1.653], [0.607, 6.512, 9.366], [0.963, 2.82, 3.31], [2.998, 3.817, 0.606], [8.782, 3.323, 4.791], [8.402, 5.936, 10.643], [9.894, 0.214, 3.679], [4.657, 8.585, 2.566], [8.319, 7.925, 5.194], [10.792, 3.548, 10.618], [5.079, 2.93, 3.378]]}}, "structure_relaxed_by_dft": {"cubic_cell_side_angstrom": 10.888, "positions_angstrom": {"Lu": [[8.123, 4.392, 7.697], [4.96, 10.337, 6.362]], "O": [[7.335, 6.488, 6.589], [6.229, 9.289, 1.551], [4.248, 6.925, 3.801], [7.487, 7.697, 9.546], [0.699, 7.225, 2.036], [0.817, 2.264, 9.298], [4.963, 3.101, 1.304], [9.785, 4.675, 6.323], [5.701, 9.347, 8.178], [10.305, 7.28, 7.747], [7.608, 4.009, 0.573], [1.418, 8.14, 10.444], [3.4, 3.342, 7.61], [2.964, 2.471, 3.226], [4.886, 4.246, 4.891], [8.55, 1.209, 4.893], [5.103, 0.941, 2.843], [1.623, 10.772, 10.641], [1.176, 3.013, 1.215], [9.715, 4.801, 9.291], [3.526, 8.149, 0.92], [2.575, 9.916, 8.298], [8.097, 10.812, 8.808], [8.31, 9.138, 6.843], [9.863, 7.309, 10.217], [9.98, 5.007, 0.958], [4.514, 10.414, 10.206], [6.471, 1.421, 0.017], [3.44, 1.973, 10.59], [6.634, 0.723, 6.812], [10.026, 6.941, 4.691], [8.69, 4.862, 3.624], [1.634, 4.907, 10.248], [4.755, 7.811, 6.332], [1.098, 0.698, 3.668], [10.296, 10.54, 5.686], [2.274, 7.072, 8.312], [3.255, 10.423, 1.99], [7.135, 3.545, 6.016], [8.404, 7.097, 1.577], [4.506, 7.007, 9.355], [0.707, 4.888, 3.348], [8.276, 0.309, 2.156], [0.141, 2.815, 5.175], [4.251, 4.528, 10.04], [5.043, 5.418, 7.246], [9.081, 9.655, 10.766], [1.503, 1.254, 7.138], [4.61, 9.644, 4.276], [6.913, 5.276, 9.334], [10.604, 10.238, 8.553], [10.749, 10.205, 1.694], [1.165, 8.293, 6.095], [8.902, 9.205, 3.642], [2.186, 6.221, 5.175], [4.423, 1.001, 7.907], [9.805, 2.309, 2.89], [6.387, 2.7, 8.54], [9.373, 2.299, 7.456], [9.593, 1.937, 0.129], [2.758, 10.266, 5.674], [3.356, 5.054, 2.086], [1.189, 4.901, 7.605], [2.366, 8.48, 3.347], [6.776, 7.413, 4.17], [4.536, 1.566, 5.212], [7.1, 2.874, 3.264]], "Zr": [[0.383, 2.996, 7.185], [6.043, 7.279, 8.165], [6.026, 3.583, 10.314], [3.199, 0.44, 3.884], [5.596, 6.122, 5.277], [2.213, 6.265, 3.089], [9.895, 6.071, 2.68], [1.002, 10.144, 6.867], [5.161, 2.792, 6.726], [4.634, 0.807, 0.897], [2.61, 1.011, 8.961], [8.65, 0.447, 6.828], [3.339, 5.236, 8.35], [8.202, 9.196, 1.66], [1.557, 9.08, 1.431], [10.545, 0.184, 10.544], [9.063, 8.751, 8.847], [3.023, 8.184, 5.263], [6.179, 0.384, 8.987], [3.306, 8.575, 9.701], [0.359, 6.292, 6.207], [8.101, 2.216, 1.651], [0.6, 6.522, 9.377], [0.954, 2.804, 3.292], [2.993, 3.822, 0.624], [8.787, 3.299, 4.805], [8.404, 5.958, 10.677], [9.906, 0.195, 3.682], [4.667, 8.59, 2.552], [8.361, 7.914, 5.227], [10.769, 3.562, 10.608], [5.091, 2.911, 3.388]]}}, "run_times": ["melt and quench on the learned potential PET-MAD-S 1.6 (with VASP's single points, to correct its pressure), 6 runs (99 to 101 atoms): 3,101 to 10,589 s each on 4 vCPUs (AMD EPYC, Intel Xeon).", "r²SCAN+rVV10 relaxation in VASP, 6 runs (99 to 101 atoms): 730 to 2,190 s each on 16 vCPUs (AMD EPYC, Intel Xeon).", "r²SCAN response to a field in VASP, 4 runs (101 atoms): 1,786 to 3,757 s each on 16 vCPUs (AMD EPYC, Intel Xeon).", "r²SCAN+rVV10 force constants in VASP, 4 runs (101 atoms): 625 to 1,083 s each on 16 vCPUs (AMD EPYC, Intel Xeon).", "r²SCAN+rVV10 elastic constants in VASP, 6 runs (99 to 101 atoms): 938 to 2,087 s each on 16 vCPUs (AMD EPYC, Intel Xeon).", "HSE06 levels in VASP, 4 runs (101 atoms): 152 to 342 s each on 16 vCPUs (AMD EPYC).", "r²SCAN optical spectrum in VASP, 4 runs (101 atoms): 437 to 1,288 s each on 16 vCPUs (AMD EPYC, Intel Xeon)."]}